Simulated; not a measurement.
{"formula": "ScTaS4", "space_group": "C2/m", "property": "electric field gradients and quadrupole couplings", "method": {"name": "r²SCAN+rVV10", "program": "dft", "known_error": "In our tests on 74 crystals, 83 quadrupole couplings of various elements lay typically 10% from the measured ones, and within 25% four times in five, though small ones can be far off."}, "notes": ["The gradients are for atoms at rest. Vzz is the tensor's principal value of largest size. A coupling is the size of eQVzz/h, for the isotope's tabulated quadrupole moment Q (Stone, IAEA, INDC(NDS)-0833, 2021). A site's number counts its element's sites in the structure's order.", "Spin–orbit coupling is left out, which can move the gradients at and beside Ta. In our tests it moved some heavy elements' by next to nothing, and Bi's in Bi₂Se₃ by over half."], "caution": "The crystal's structure or ground state is in some doubt; see the notes after the results.", "values": {"sites": {"Sc": {"Vzz_1e21_V_per_m2": 1.52, "asymmetry": 0.6, "Vzz_axis": "towards a neighbouring S", "isotope": "45Sc", "quadrupole_coupling_size_MHz": 8.11, "highest_NQR_line_MHz": 1.67}, "Ta": {"Vzz_1e21_V_per_m2": -18.2, "asymmetry": 0.4, "isotope": "181Ta", "quadrupole_coupling_size_MHz": 1395, "highest_NQR_line_MHz": 294}, "S1": {"Vzz_1e21_V_per_m2": -3.12, "asymmetry": 0.68, "isotope": "33S", "quadrupole_coupling_size_MHz": 5.23, "highest_NQR_line_MHz": 2.81}, "S2": {"Vzz_1e21_V_per_m2": -0.65, "asymmetry": 0.66, "isotope": "33S", "quadrupole_coupling_size_MHz": 1.1, "highest_NQR_line_MHz": 0.587}}}, "structure": {"cell": {"a": 13.129, "b": 3.543, "c": 6.21, "beta": 118.15}, "sites": [["Sc", "2a", 0, 0, 0], ["Ta", "2d", 0, 0.5, 0.5], ["S", "4i", 0.1239, 0, 0.7782], ["S", "4i", 0.3781, 0, 0.6947]], "relaxed_in": "r²SCAN+rVV10", "starting_structure": "a calculated one from the Alexandria database"}, "ground_state": {"method": "r²SCAN+rVV10", "program": "dft", "energy_above_hull_meV_per_atom": 20, "magnetic_order": "none"}, "notes_on_the_results": {"notes": ["The remaining notes are on the crystal's structure and ground state.", "In r²SCAN+rVV10, a gap as narrow as this crystal's is often half the real one, or less."]}, "run_times": {"this_property": ["r²SCAN+rVV10 single point with electric field gradients (6 atoms, 288 k-points): 16 s on 4 vCPUs (AMD EPYC)."]}}